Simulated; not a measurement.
{"defect": "a vacancy of O", "place": "2.2 Å into the amorphous SiO₂ from interface 4, the lower (001) face of Si under SiO₂", "stack": "Hf₀.₅Zr₀.₅O₂/SiO₂ on Si(001)", "series": ["the O vacancy in a stack of Hf₀.₅Zr₀.₅O₂/SiO₂ on Si(001), by its depth at interface 4, the lower (001) face of Si under SiO₂"], "model": "The clean cell has 289 atoms and is 10.9 × 10.9 Å in the plane. It repeats 16 Å of Si, 6 Å of amorphous SiO₂, 10 Å of amorphous Hf₀.₅Zr₀.₅O₂ and 6 Å of amorphous SiO₂, with no vacuum. The cell is a periodic stack of 16 Å of Si(001), at its own r²SCAN lattice in the plane, and 10 Å of amorphous Hf₀.₅Zr₀.₅O₂, of about 7.5 g/cm³, with 6 Å of amorphous SiO₂ between them on each side. The channel's two faces have 24 Si–O and 4 Si–H bonds, and 2 Si–Si between their own atoms. The film has just enough oxygen to close every shell. The learned potentials NEP89 and PET-MAD melted the film and cooled it over about 160 ps, with restraints that kept the faces' chosen bonds, the layers and a small dipole, and kept it from crystallising. It was chosen from several such quenches for a clean gap and a weak field in the channel, in r²SCAN, as HfO₂/SiO₂ on Si(001), whose elements were then changed. r²SCAN made and undid 12 defects in it, to let it settle, and relaxed its atoms and its period. A real interface has many local structures, and this is only one model.", "method": "Plane-wave PAW DFT in our DFT code, with waves that fade out about a cutoff of 510 eV and end at 561, the one k-point (¼, ¼, ¼) and 0.01 eV of Gaussian smearing. The meta-GGA r²SCAN and the screened hybrid HSE06 each relaxed all the atoms, at a fixed lattice. The learned potential PET-MAD, which knows no charge, relaxed 48 starts near this site and proposed 15 forms. Rough neutral single points, and then the relaxed states' orbitals, suggested which charges could be stable with the Fermi level between about -1.6 and 2.7 eV on HSE06's scale below. No charge past ±4 was tried, nor past ±2 in a cell that differs from the clean one only by an O atom or an added H. r²SCAN relaxed the likeliest forms, and some that were built by rule, with the charge +2, +1 or 0. In each charge that it held, it also relaxed any new form among the lowest two that another learned potential found from those forms and 32 or more distortions. That search had two rounds, whose starts and forms are counted together, repeats included. The second had more and other distortions, and handed up to twice as many forms to r²SCAN. HSE06 relaxed the lowest of them and further starts, with the charge +2, +1 or 0. Each charge's lowest state was then solved again, in every functional, with a free spin and a search for lower electronic states. A charge counts only if it stays at the defect. Its periodic images are removed by this study's own solution of Komsa and Pasquarello's model, with a Gaussian charge and a fitted dipole between layers of calculated permittivity, lined up at the far atoms. As a check, HSE06 relaxed each state again in a cell of twice the area, without that search. A layer's band edges are calculated apart, in the same functional on a k-mesh, and lined up by the potential at its inner atoms. They are the bulk material's, and lack a thin layer's confinement, though a monolayer's are those of the lone sheet. A crystal's have r²SCAN's shift from spin–orbit coupling, which nothing else has, and a glass's lie in the tails of its bands. No energy has vibrations or temperature.", "known_errors": "Against 10 measured levels of dangling bonds at Si and SiC under SiO₂, HSE06 was 0.58 eV off on average (28% of the gap). That failed our check, as it did no better between like cases than predicting no change. On Si its +1/0 levels were on average 0.31 eV too low (28%), and its 0/−1 levels 0.13 eV too high (12%). On SiC those of a C adatom over a second-layer C, which may not be the measured centre, were 2.01 eV too high (62%). Against 46 measured levels of main-group defects in bulk crystals, placed in the middle of such stacks' channels, HSE06 gave a value for 43, and was 0.13 eV off on average (7% of the gap). That missed our marks, but beat predicting no change between like cases. Against 24 measured levels of transition metals placed likewise, HSE06 was 0.18 eV off on average (13% of the gap). That passed our check. Against 9 measured levels in insulators, which are less surely assigned, HSE06 gave a value for 7, and was 0.54 eV off on average (8% of the insulator's calculated gap), mostly too low. That missed our marks, but beat predicting no change between like cases. Against 36 measured valence offsets at insulators, HSE06 was 0.73 eV off on average (36% of their size), mostly too low. That missed our marks, but beat predicting no change between like cases. HSE06's isotropic hyperfine couplings were a median of 22% from 9 measured ones. That missed our marks, but beat predicting no change between like cases. This stack's HSE06 barrier for holes from Si into amorphous SiO₂, as a mean over its interfaces, is 0.60 eV (13%) under the median of 4 laboratories' measurements. This stack's HSE06 barrier for electrons from the valence edge of Si into amorphous SiO₂, as a mean over its interfaces, is 0.63 eV (15%) under the median of 2 laboratories' measurements. A 4×4 k-mesh moved r²SCAN's formation energies of seven defects by up to 0.03 eV (about 1%) in a stack on Si that is 12 Å wide, and a Si vacancy's by 0.18 eV (about 5%) in one of 11 Å. The search for forms had one round unless the method says two, and it can miss a lower one, above all in a glass. After one round, a harder search put some charge over 0.1 eV lower in r²SCAN in 18 of 70 random defects, by 0.55 eV on average (19% of those formation energies) and up to 1.3. After two, a third round did so in 8 of 50 others, by 0.47 eV on average (23% of those formation energies) and up to 1.0. A state with fewer than two unpaired electrons had our DFT code's light search for lower electronic states, and its standard one lowered none of 180 such states. In 139 defects, VASP's r²SCAN levels on the same structures differed by 0.02 eV on average (0.8% of the first layer's HSE06 gap).", "notes": ["In r²SCAN charge +2 lies 1.07 eV lower, by its relaxation alone, once the defect has moved to a site nearby, which isn't counted here.", "The defect may have further levels in its own layer's wider gap, since a charge whose orbital lies in the bands of Si can't be kept on it here.", "At a level outside the gap of Si, one of the two charges would in time give its carrier to those bands. It stays at the defect here, since this thin cell's gap is wider or its own atoms hold it."], "conventions": "Edges, levels and orbitals count from each functional's own valence edge of Si, where that layer comes nearest to the defect. A formation energy has the Fermi level there, and exchanges atoms with O₂ molecules. Atoms keep their numbers in the clean stack. The near atoms' places count from the defect's centre, with z across the layers. Each is at its periodic image nearest that, so a bond may cross the cell's edge. An IAO charge is an atom's charge in our DFT code's intrinsic atomic orbitals. A distortion includes any shift of whole layers against each other, which so small a cell can exaggerate.", "the_site_in_the_clean_stack_in_HSE06": {"atoms": [{"atom": "O180", "bonds_angstrom": ["Si 1.614", "Si 1.619"], "bond_angles_degrees": [143.6], "iao_charge": -0.94}], "distances_between_its_neighbours_angstrom": [3.07]}, "band_edges_eV": {"HSE06": {"Si": {"valence": 0.0, "conduction": 1.13}, "amorphous Hf₀.₅Zr₀.₅O₂": {"valence": -3.29, "conduction": 2.02}, "amorphous SiO₂": {"valence": -3.81, "conduction": 3.67}}, "HISS": {"Si": {"valence": 0.0, "conduction": 1.41}, "amorphous Hf₀.₅Zr₀.₅O₂": {"valence": -3.7, "conduction": 2.41}, "amorphous SiO₂": {"valence": -4.33, "conduction": 4.22}}, "TASK": {"Si": {"valence": 0.0, "conduction": 1.0}, "amorphous Hf₀.₅Zr₀.₅O₂": {"valence": -3.05, "conduction": 1.95}, "amorphous SiO₂": {"valence": -3.59, "conduction": 4.91}}, "r²SCAN": {"Si": {"valence": 0.0, "conduction": 0.76}, "amorphous Hf₀.₅Zr₀.₅O₂": {"valence": -2.8, "conduction": 1.42}, "amorphous SiO₂": {"valence": -3.22, "conduction": 3.14}}, "G₀W₀ from HSE06, in the bulk crystal, on HSE06's scale, with no like correction to the defect's levels": {"known_error": "G₀W₀'s edges aren't shown to be better than the hybrids'. It has no vertex terms or vibrations, its gap of Si is 1.41 eV, or 26% over the 1.12 measured at room temperature, and a start from r²SCAN made seven crystals' gaps 6 to 15% narrower.", "Si": {"valence": -0.55, "conduction": 0.86}}}, "lowest held charges as the Fermi level rises through the gap of Si": {"HSE06": ["0"], "HISS": ["0"], "TASK": ["0"], "r²SCAN": ["0"]}, "charge_transition_levels": [{"charges": "+2/+1", "eV": {"HSE06": -0.69, "HISS": -0.59, "TASK": -0.84, "r²SCAN": -1.01}, "against Si": {"under the valence edge": ["HSE06", "HISS", "TASK", "r²SCAN"]}, "in_HSE06": {"both_charges_can_be_the_lowest": true, "mass_weighted_distortion_angstrom_root_u": 7.1, "note": "The two charges differ in their bonds, so the distortion and any relaxation energy include that rebonding, which may have a barrier.", "from the edges of Si, eV": {"over_valence": -0.69, "under_conduction": 1.81}, "from the edges of amorphous Hf₀.₅Zr₀.₅O₂, eV": {"over_valence": 2.6, "under_conduction": 2.71}, "from the edges of amorphous SiO₂, eV": {"over_valence": 3.12, "under_conduction": 4.35}, "eV in a cell of twice the area": -0.74}}, {"charges": "+1/0", "eV": {"HSE06": -0.39, "HISS": -0.13, "TASK": -0.68, "r²SCAN": -0.58}, "against Si": {"under the valence edge": ["HSE06", "HISS", "TASK", "r²SCAN"]}, "in_HSE06": {"both_charges_can_be_the_lowest": true, "mass_weighted_distortion_angstrom_root_u": 11.7, "that without the shift of the whole Si against the rest": 9.6, "note": "The two charges differ in their bonds, so the distortion and any relaxation energy include that rebonding, which may have a barrier.", "from the edges of Si, eV": {"over_valence": -0.39, "under_conduction": 1.52}, "from the edges of amorphous Hf₀.₅Zr₀.₅O₂, eV": {"over_valence": 2.9, "under_conduction": 2.41}, "from the edges of amorphous SiO₂, eV": {"over_valence": 3.41, "under_conduction": 4.06}, "eV in a cell of twice the area": -0.41}}], "U = E(q+1) + E(q−1) − 2E(q), in eV, by q": {"+1": {"HSE06": 0.29, "HISS": 0.46, "TASK": 0.16, "r²SCAN": 0.42}}, "charge_states": [{"charge": "+2", "formation_energy_eV": {"HSE06": 6.19, "HISS": 6.22, "r²SCAN": 6.89}, "in_HSE06": {"net_spin_moment_mu_B": 0, "atoms": [{"atom": "Si154", "bonds_angstrom": {"O171": 1.552, "O177": 1.576, "O118": 1.579}, "bond_angles_degrees": [118.3, 119.9, 121.6], "iao_charge": 1.84, "iao_charge_in_the_clean_stack": 1.8}, {"atom": "Si203", "bonds_angstrom": {"O157": 1.556, "O155": 1.564, "O113": 1.579}, "bond_angles_degrees": [113.5, 121.0, 125.5], "iao_charge": 1.79, "iao_charge_in_the_clean_stack": 1.78}], "distances_across_the_defect_angstrom": {"Si154–Si203": 3.89}, "largest_move_of_a_host_atom_angstrom": {"within 5 Å": 0.74, "beyond": 0.19}, "included_correction_for_periodic_images_eV": 0.06, "near_atoms_angstrom": {"O113": [1.38, -0.64, 1.09], "Si154": [-1.43, 1.37, -0.38], "Si203": [1.98, -0.51, -0.36], "O171": [-0.46, 1.33, -1.59], "O118": [-1.02, 2.16, 0.93], "O157": [1.65, -1.72, -1.28], "O177": [-2.73, 0.49, -0.44], "O213": [-2.16, -2.03, -0.47], "O155": [2.8, 0.71, -0.9], "Si3": [1.95, -0.16, 2.61], "O186": [-0.49, -1.24, -3.13], "Si8": [-1.39, 1.91, 2.59], "O108": [-2.49, 0.74, 2.36], "Si257": [-3.41, -1.01, -0.23], "O184": [1.54, 0.22, -3.45], "Hf170": [-0.6, 0.78, -3.67], "H116": [-1.18, -3.36, 1.48]}}, "change of HSE06's formation energy in a cell of twice the area, eV": 0.07, "higher_forms_without_the_electronic_search": {"r²SCAN": [{"eV_higher": 0.26, "net_spin_moment_mu_B": 0, "new_bonds_angstrom": {"O145–Si203": 1.65}, "broken_bonds_angstrom": {"O145–Hf266": 3.46, "O145–Zr278": 4.05}}]}}, {"charge": "+1", "formation_energy_eV": {"HSE06": 5.5, "HISS": 5.63, "r²SCAN": 5.89}, "in_HSE06": {"net_spin_moment_mu_B": 1, "atoms": [{"atom": "Si154", "bonds_angstrom": {"O177": 1.626, "O118": 1.629, "O171": 1.678}, "bond_angles_degrees": [108.0, 110.8, 115.4], "iao_charge": 1.38, "iao_charge_in_the_clean_stack": 1.8}, {"atom": "Si203", "bonds_angstrom": {"O157": 1.615, "O113": 1.617, "O155": 1.62, "O171": 1.705}, "bond_angles_degrees": [105.1, 107.6, 108.2, 109.0, 109.4, 117.2], "iao_charge": 1.77, "iao_charge_in_the_clean_stack": 1.78}], "distances_across_the_defect_angstrom": {"Si154–Si203": 3.13}, "new_bonds_angstrom": {"O171–Si203": 1.71}, "largest_move_of_a_host_atom_angstrom": {"within 5 Å": 1.36, "beyond": 0.3}, "hirshfeld_spins": {"Si154": 0.63}, "hyperfine_couplings_MHz": [{"atom": "Si154", "isotope": "Si-29", "isotropic": -1209.6, "principal_values": [-1320.8, -1154.0, -1154.0]}, {"atom": "O171", "isotope": "O-17", "isotropic": -116.5, "principal_values": [-136.4, -107.1, -106.1]}, {"atom": "O177", "isotope": "O-17", "isotropic": -93.2, "principal_values": [-108.3, -86.2, -85.2]}, {"atom": "O118", "isotope": "O-17", "isotropic": -85.9, "principal_values": [-103.7, -77.5, -76.4]}], "included_correction_for_periodic_images_eV": -0.03, "near_atoms_angstrom": {"O171": [-0.07, 0.67, -1.16], "Si203": [1.33, -0.11, -0.57], "O113": [1.15, -0.4, 1.01], "Si154": [-1.36, 1.48, -0.46], "O157": [1.47, -1.53, -1.32], "O118": [-0.93, 2.12, 0.98], "O177": [-2.63, 0.47, -0.42], "O155": [2.56, 0.86, -1.01], "O213": [-2.11, -2.06, -0.48], "Si3": [1.86, -0.12, 2.46], "Si257": [-3.32, -0.98, -0.22], "O186": [-0.48, -1.29, -3.19], "Si8": [-1.36, 1.91, 2.57], "O108": [-2.52, 0.78, 2.42], "Hf170": [-0.53, 0.71, -3.7], "H116": [-1.19, -3.35, 1.47], "O184": [1.56, 0.2, -3.52]}}, "change of HSE06's formation energy in a cell of twice the area, eV": 0.02, "higher_forms_without_the_electronic_search": {"r²SCAN": [{"eV_higher": 0.49, "net_spin_moment_mu_B": 1, "new_bonds_angstrom": {"O171–Si203": 1.72}}]}}, {"charge": "0", "formation_energy_eV": {"HSE06": 5.11, "HISS": 5.5, "r²SCAN": 5.3}, "in_HSE06": {"net_spin_moment_mu_B": 0, "atoms": [{"atom": "Si154", "bonds_angstrom": {"O171": 1.616, "O177": 1.657, "O118": 1.665, "Si203": 2.391}, "bond_angles_degrees": [96.8, 105.6, 106.2, 108.6, 115.2, 124.7], "iao_charge": 1.35, "iao_charge_in_the_clean_stack": 1.8}, {"atom": "Si203", "bonds_angstrom": {"O157": 1.636, "O113": 1.639, "O155": 1.653, "Si154": 2.391}, "bond_angles_degrees": [104.1, 104.3, 105.5, 110.0, 115.8, 117.5], "iao_charge": 1.34, "iao_charge_in_the_clean_stack": 1.78}], "distances_across_the_defect_angstrom": {"Si154–Si203": 2.39}, "new_bonds_angstrom": {"Si154–Si203": 2.39}, "largest_move_of_a_host_atom_angstrom": {"within 5 Å": 0.47, "beyond": 0.07}, "included_correction_for_periodic_images_eV": 0.0, "near_atoms_angstrom": {"Si154": [-0.74, 1.0, -0.39], "Si203": [1.27, -0.28, -0.35], "O113": [1.54, -0.86, 1.16], "O177": [-2.27, 0.36, -0.45], "O118": [-0.73, 2.05, 0.91], "O157": [1.35, -1.61, -1.3], "O171": [-0.5, 1.69, -1.83], "O155": [2.42, 0.75, -0.94], "O213": [-2.1, -2.16, -0.41], "Si3": [2.07, -0.26, 2.58], "Si8": [-1.18, 1.87, 2.48], "Si257": [-3.19, -0.95, -0.25], "O186": [-0.61, -1.16, -3.16], "O108": [-2.38, 0.77, 2.42], "Hf170": [-0.65, 0.88, -3.63], "O184": [1.5, 0.21, -3.52], "H116": [-1.05, -3.39, 1.48]}}, "change of HSE06's formation energy in a cell of twice the area, eV": 0.0}], "to_add_to_HSE06's_formation_energies_eV": {"with O from amorphous SiO₂ that is in equilibrium with the element Si": -4.29}, "agreement_of_the_functionals": {"formation_energies_of_one_sign": "3 of 3"}, "run_times": ["r²SCAN relaxation in our DFT code, 14 runs (288 to 289 atoms): 153 to 2,424 s each on 16 vCPUs (AMD EPYC, AMD EPYC 9755, Intel Xeon, Intel Xeon 6975P-C).", "search of the defect's forms with the learned potential PET-MAD, 2 runs (288 atoms): 332 to 622 s each on 16 vCPUs (AMD EPYC, Intel Xeon).", "r²SCAN single point with a search for lower states in our DFT code, 4 runs (288 to 289 atoms): 189 to 238 s each on 32 vCPUs (AMD EPYC).", "r²SCAN rough single points on the proposed forms in our DFT code, 4 runs (288 atoms): 128 to 455 s each on 16 vCPUs (AMD EPYC, Intel Xeon).", "r²SCAN relaxation in our DFT code, 2 runs (288 atoms): 24 to 32 s each on one H100.", "relaxations with a learned potential, and not DFT, 6 runs (288 atoms): 9 to 16 s each on one shared H100.", "HSE06 relaxation in our DFT code, 4 runs (288 to 289 atoms): 484 to 1,019 s each on 32 vCPUs (AMD EPYC, Intel Xeon).", "HSE06 single point with a search for lower states in our DFT code, 4 runs (288 to 289 atoms): 1,316 to 2,604 s each on 32 vCPUs (AMD EPYC, Intel Xeon).", "HISS single point with a search for lower states in our DFT code, 4 runs (288 to 289 atoms): 1,552 to 2,955 s each on 32 vCPUs (AMD EPYC, Intel Xeon).", "TASK single point with a search for lower states in our DFT code, 4 runs (288 to 289 atoms): 173 to 225 s each on 32 vCPUs (AMD EPYC).", "HSE06 relaxation in our DFT code (578 atoms): 70 s on one H200.", "HSE06 relaxation in our DFT code, 3 runs (577 atoms): 58 to 155 s each on one H100."]}